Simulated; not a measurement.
{"formula": "Sm3ReO7", "space_group": "Amm2", "property": "surface energy and band edges", "of": {"face": "(0 1 1)", "terminations": ["O, with 2 O at 0.15 Å and Sm at 0.48 Å beneath it as cut", "2 O, with O at 0.16 Å and O at 0.41 Å beneath it as cut"]}, "method": {"name": "r²SCAN on a slab", "program": "our DFT code"}, "notes": ["The cut breaks 10.2 Sm–O (2.30 to 2.54 Å) and 4.1 Re–O (2.01 Å) bonds per nm², for the two new faces together.", "The slab's two sides differ, so its energy and stress are their means, and any pair of numbers is in the order of the terminations.", "The slab is bare and stoichiometric. A learned potential (PET-OMat) chose its cut.", "The values leave out spin–orbit coupling.", "The remaining notes are on the crystal's structure and ground state.", "Sm is calculated as trivalent, with its 4f electrons held in the core, so their moment and levels are left out. Its PAW file is pslibrary's, regenerated with an added f projector that was set by agreement with VASP.", "Sm's empty 4f level may really lie below the conduction band, and narrow the gap.", "r²SCAN can choose the wrong magnetic order, or give one to a crystal that really has none."], "caution": "Some of these results are doubtful; see the notes after them.", "structure": {"cell": {"a": 7.507, "b": 10.676, "c": 7.527}, "sites": [["Sm", "4c", 0.2469, 0, 0], ["Sm", "4d", 0, 0.2209, 0.3373], ["Sm", "4e", 0.5, 0.2257, 0.7416], ["Re", "4c", 0.2523, 0, 0.541], ["O", "2a", 0, 0, 0.4603], ["O", "2b", 0.5, 0, 0.6361], ["O", "4d", 0, 0.1341, 0.0625], ["O", "4e", 0.5, 0.1314, 0.0186], ["O", "8f", 0.2126, 0.1245, 0.7367], ["O", "8f", 0.2918, 0.1324, 0.377]], "relaxed_in": "r²SCAN", "starting_structure": "a calculated one from the Materials Project", "slab": {"atoms": 132, "thickness_A": 18.5, "surface_cell": {"a": 6.53, "b": 15.01, "gamma": 90.0}}}, "values": {"mean_surface_energy_J_per_m2": null, "ionisation_energy_eV": null, "electron_affinity_eV": null}, "ground_state": {"method": "r²SCAN", "program": "our DFT code", "energy_above_hull_meV_per_atom": 29, "magnetic_order_without_4f_moments": "antiferromagnetic"}, "notes_on_the_results": {"notes": ["Those differ slightly, which adds to the error of any difference between the runs, and can by itself fail a check.", "As cut, the slab has an electric field inside, from a polar cut or from charge that passes between its sides, and it wasn't relaxed. Another termination of this face needn't have one. Such a field tilts a slab's levels, and makes its energy depend on its thickness. So its figures are unreliable, and none is given as a value.", "The remaining notes are on the crystal's structure and ground state.", "The crystal's relaxation began in space group Cmcm with 22 atoms in the primitive cell, and didn't keep that symmetry.", "Without a U, the gap in r²SCAN of a compound with moments on an open d shell can be several times too narrow.", "The ground state leaves out spin–orbit coupling, which is strong on Re, and can change or remove the moments, and with them the order and any gap."], "on_the_method": {"known_error": "None applies, since it gives no value."}}, "run_times": {"this_property": ["The learned potential PET-OMat, first guess at the structure, which DFT may not use (44 atoms): 9 s on 4 vCPUs (AMD EPYC).", "The learned potential PET-OMat, screening and relaxations of candidate slabs, 6 runs: from 8 s (at most 96 atoms) to 12 min (at most 200 atoms, 9 faces) on 16 vCPUs, summing to 24 min.", "Our DFT code, r²SCAN single point, 17 runs (spin-polarised): from 99 s (44 atoms, 60 k-points) to 52 min (220 atoms, 10 k-points, cell with vacuum) on 16 vCPUs, summing to 4.5 h.", "Our DFT code, r²SCAN single point, 9 runs (spin-polarised): from 13 min (132 atoms, 36 k-points, cell with vacuum) to 65 min (220 atoms, 27 k-points, cell with vacuum) on 32 vCPUs (Intel Xeon), summing to 5.3 h.", "Our DFT code, r²SCAN relaxation in a fixed cell, 5 runs (spin-polarised, cell with vacuum): from 4.9 min (88 atoms, 8 k-points, 14 steps) to 31 min (88 atoms, 8 k-points, 15 steps) on 16 vCPUs, summing to 97 min.", "Our DFT code, r²SCAN relaxation in a fixed cell, 4 runs (spin-polarised, cell with vacuum): from 29 min (132 atoms, 12 k-points, 8 steps) to 39 min (176 atoms, 18 k-points, 14 steps) on 32 vCPUs (Intel Xeon), summing to 2.4 h.", "Our DFT code, r²SCAN single point with band energies, 2 runs (176 atoms, 45 k-points, bands at 17 k-points, spin-polarised, cell with vacuum): 36 to 42 min each on 32 vCPUs (Intel Xeon).", "Our DFT code, r²SCAN single point with band energies (22 atoms, 36 k-points, bands at 1 k-point, spin-polarised): 52 s on 4 vCPUs (Intel Xeon).", "Our DFT code, r²SCAN single point with band energies (22 atoms, 64 k-points, bands at 1 k-point, spin-polarised): 27 s on 16 vCPUs (Intel Xeon).", "Our DFT code, HSE06 single point with band energies (22 atoms, 36 k-points, bands at 2 k-points, spin-polarised): 7.2 min on 16 vCPUs (Intel Xeon).", "Our DFT code, HSE06 single point, unfinished (88 atoms, 8 k-points, spin-polarised, cell with vacuum): 13 h on 32 vCPUs (Intel Xeon).", "Our DFT code, r²SCAN single point (264 atoms, 8 k-points, spin-polarised, cell with vacuum): 1.7 h on 32 vCPUs (Intel Xeon).", "Our DFT code, r²SCAN single point, out of memory, 2 runs (264 atoms, 24 k-points, spin-polarised, cell with vacuum): 16 to 18 s each on 16 vCPUs (Intel Xeon).", "Our DFT code, HSE06 single point, out of memory (132 atoms, 8 k-points, spin-polarised, cell with vacuum): 2.1 min on 16 vCPUs (Intel Xeon).", "Together these used 848 vCPU-hours.", "These runs were for 8 cuts of its faces together."]}}